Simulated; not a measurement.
{"formula": "InSb3", "space_group": "Cmcm", "property": "orbital make-up of the electronic states", "method": {"name": "r²SCAN+rVV10, with Löwdin's projections of the states", "program": "our DFT code", "known_error": "In our tests on 61 crystals, our DFT code and VASP agreed within 0.05 eV on a centre and 1 point on a share nine times in ten, but another choice of orbitals often changes a share by 10 to 60% of itself, and typically moves a centre by 0.1 eV, or by 0.3 for an early metal's d and 0.7 for a metal's p."}, "notes": ["Our DFT code projects the states on free atoms' orbitals, made orthogonal by Löwdin's method, and our own script averages over energy, so counts and shares are approximate.", "A shell's centre is the mean energy of the middle 80% of its filled states, over all its element's atoms, and its marks are the means around their 10% and 90% points. Its count includes its share of the bonds, so a formally empty shell has one too.", "Energies are from the Fermi level, and states are counted down to −17 eV. A shell may have gaps between its marks, so its centre is a mean and needn't be a level. Weight in a distant band can pull a mark far out, and the centre too.", "Densities of states are of both spins, and are converged to about 5%, except beside narrow peaks and in dips. Those at the Fermi level are averaged over about 0.1 eV, so beside a steep edge they take in its tail.", "The rest of the states lies in shells that aren't named, such as most elements' outer s, or in no orbital, as between the atoms.", "These states are calculated without spin–orbit coupling, which would split In 5p and Sb 5p."], "values": {"filled_shells": {"In 5s": {"electrons_per_atom": 1.3, "centre_eV": -5.19, "lower_mark_eV": -9.1, "upper_mark_eV": -1.8}, "In 5p": {"electrons_per_atom": 1.8, "centre_eV": null, "lower_mark_eV": null, "upper_mark_eV": -0.7}, "Sb 5s": {"electrons_per_atom": 1.7, "centre_eV": -9.0, "lower_mark_eV": -11.4, "upper_mark_eV": -3.8}, "Sb 5p": {"electrons_per_atom": 3.2, "centre_eV": -2.82, "lower_mark_eV": -7.2, "upper_mark_eV": -0.6}}, "states_at_the_fermi_level_per_eV_per_atom": 0.39, "mean_states_per_eV_per_atom_in_ranges_from_the_fermi_level": {"−1.5 to 0 eV": 0.58, "−0.3 to 0 eV": 0.46, "0 to 0.3 eV": 0.33, "0 to 1.5 eV": 0.34}, "shares_at_the_fermi_level_percent": {"Sb 5p": 72, "In 5p": 11, "In 5s": 7, "Sb 5s": 7, "the rest": 2}, "states_at_the_fermi_level_per_eV_per_atom_of_its_element": {"In 5s": 0.11, "In 5p": 0.17, "Sb 5s": 0.035, "Sb 5p": 0.37}}, "structure": {"cell": {"a": 8.662, "b": 8.976, "c": 6.017}, "sites": [["In", "4c", 0, 0.2319, 0.25], ["Sb", "4c", 0, 0.7292, 0.25], ["Sb", "8g", 0.2414, 0.5126, 0.25]], "relaxed_in": "r²SCAN+rVV10", "starting_structure": "a calculated one from the Alexandria database"}, "ground_state": {"method": "r²SCAN+rVV10", "program": "our DFT code", "energy_above_hull_meV_per_atom": 73, "magnetic_order": "none"}, "notes_on_the_results": {"notes": ["Part of In 5p lies far down, among the s bands, which pull its lower mark down to −10.7 eV, and can pull its centre too, which comes out at −3.93 eV, so neither is given as a value.", "Within 1.5 eV of the Fermi level the density of states, per eV and atom and averaged over about 0.1 eV, is highest (0.67) at −1.25 eV. Within 1.5 eV of the Fermi level it is lowest (0.19) at +0.40 eV."]}, "run_times": {"this_property": ["Our DFT code, r²SCAN+rVV10 single point with density of states (8 atoms, 6×6×6 k-mesh, 11×11×11 k-mesh for the density of states): 38 s on 16 vCPUs (AMD EPYC)."]}}